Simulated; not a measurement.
{"material": "amorphous Nb₂O₅", "defect": "Ta in place of Nb", "method": "These results are calculated by density functional theory, in the hybrid HSE06 unless a key names another functional. The film is modelled by 6 periodic cells, with no surface, which were chosen from 8 for a low energy and a wide gap. First the learned potential PET-MAD-S 1.6 quenched them from the melt at about 60 K/ps, with springs to keep hot anions from pairing. r²SCAN then aged each by keeping whichever of over 100 local disturbances lowered it, and r²SCAN+rVV10 relaxed it to zero stress. Plain r²SCAN then relaxed its atoms once more. Each site is a random Nb atom of a cell. The film only relaxes about the defect, and isn't melted or annealed with it, so an impurity that was there during growth may be bonded otherwise. Our plane-wave PAW DFT code relaxed each charge at fixed volume and spin, first in r²SCAN (500 eV) from distorted starts and from the neighbouring charges' structures, and then in HSE06 (450 eV) from the best of those, at Γ. Spin–orbit coupling and zero-point motion are left out. Charged cells have Kumagai and Oba's correction, and vertical levels that of Gake et al., both in our own code, with the film's dielectric constants from perturbation theory in r²SCAN, at Γ in one to three of its cells.", "known_error": "In our tests, mostly on vacancies, H and main-group guests in oxides and nitrides, a site's thermodynamic level in HSE06 moved by 0.05 eV in VASP at the same structures (root mean square), by 0.2 in a cell four times as large, and by 0.2 with 60% more starts, which moved a mean of six sites by 0.1. Most hardly moved, and a few by 1 eV or more. Those starts moved HSE06's vertical levels by 0.4 eV, and formation energies in both HSE06 and r²SCAN by 0.2, apart from two sites in Si₃N₄. Where we compared them, HSE06's gaps of such cells lay from about 1.5 eV under measured ones (SiO₂ and AlN) to about 1 over (Nb₂O₅), so whether a level near an edge is in a real film's gap isn't settled.", "check_against_measurements": "In HSE06, eleven vertical levels in amorphous oxides were 0.9 eV from measured absorption, photoemission and detrapping energies (root mean square), which misses our bar of 0.6, though an absorption also has the attraction that these leave out. The error in a change was 1.2 eV, against 2.1 for predicting none. HSE06's thermodynamic levels in two silicate glasses failed against redox potentials in melts: under 80% of pairs were in order, and changes were worse than predicting none. A melt compensates each charge and these cells don't, and the errors follow the defect's charge, by about 1 eV for each unit.", "warnings": ["Some of these results are doubtful; see the notes after them."], "definitions": "A level is the Fermi level at which two relaxed charges are equal in energy, whatever barrier lies between them. A vertical level keeps the atoms of its first charge, and has no attraction between electron and hole. Each method's edges are its own highest filled and lowest empty levels of the same cell with nothing added. They can be tail states, and they and the film's own traps can lie on the miscoordinated atoms that a fast quench leaves. U is the level at which a charge gains an electron less that at which it loses one. It is given only at sites where every carrier is on or beside the defect, and the spin on the Ta changes in both steps with no bond between anions made or broken, so its mean needn't be the difference of the mean levels. A carrier counts as spread if under about half of it lies in a sphere of 15 atoms' volume. So small a cell can't hold a shallow, hydrogen-like state. A state with no unpaired electron is spin-restricted. Each method has its own state of each charge, which is the lowest that it found, except that one with a spread carrier has to be 0.7 eV lower to count, and one with a carrier trapped elsewhere 0.5 eV. Charges that weren't tried can be lower, as the film itself can trap further carriers. A bond is any contact within 0.45 Å of the covalent radii's sum that no third atom bridges at over 80°. Formation energies have the Fermi level at the method's own valence edge, and exchange atoms with bcc Ta and bcc Nb. They leave out what the glass itself gained, where undoing the defect shows a gain. If the Ta held all the change, its formal valence would be the charge plus 5. An atom's spin or share is that in its Voronoi cell.", "charges_tried": ["+1", "0", "−1", "−2"], "site": "1 of 6", "place_angstrom": [4.84, 9.69, 11.32], "bonds_of_the_Nb_that_was_there_in_r2scan": "O at 1.82, O at 1.88, O at 1.90, O at 1.96, O at 2.33, O at 2.38, O at 2.40 Å", "the_host_cells_atoms_by_number_of_bonds_in_r2scan": {"Nb": {"5": 5, "6": 20, "7": 5}, "O": {"2": 46, "3": 28, "4": 1}}, "structure_before_relaxing_made_from_the_r2scan_host": {"lattice_angstrom": [[11.512, -0.015, 0.574], [-0.01, 10.748, 0.64], [0.573, 0.649, 11.351]], "positions_angstrom": {"Nb1": [6.66, 9.51, 2.52], "Nb2": [5.42, 9.87, 7.7], "Nb3": [1.35, 2.4, 8.86], "Nb4": [9.35, 10.82, 0.12], "Nb5": [4.85, 7.41, 5.69], "Nb6": [8.28, 1.23, 5.79], "Nb7": [1.37, 9.52, 9.82], "Nb8": [2.93, 7.28, 12.13], "Nb9": [1.31, 6.14, 6.34], "Nb10": [6.07, 6.37, 10.17], "Nb11": [9.18, 4.32, 4.48], "Nb12": [0.21, 3.39, 5.44], "Nb13": [8.45, 7.42, 4.72], "Nb14": [11.64, 7.8, 3.93], "Nb15": [4.45, 2.54, 7.27], "Nb16": [7.38, 2.85, 9.11], "Nb17": [4.88, 6.33, 2.7], "Nb18": [8.22, 8.67, 9.58], "Nb19": [0.41, 5.66, 10.1], "Nb20": [8.89, 1.68, 2.22], "Nb21": [4.58, 11.41, 5.07], "Nb22": [0.83, 11.32, 3.8], "Nb23": [3.16, 1.67, 0.41], "Nb24": [9.33, 5.88, 8.01], "Nb25": [3.36, 6.82, 8.75], "Nb26": [10.09, 7.29, 0.98], "Nb27": [10.92, 9.35, 7.28], "Nb28": [5.66, 3.29, 1.01], "Nb29": [5.6, 3.68, 4.57], "O30": [0.55, 2.57, 7.08], "O31": [9.12, 7.92, 11.44], "O32": [4.17, 7.73, 4.01], "O33": [11.04, 6.0, 12.29], "O34": [8.21, 5.82, 3.73], "O35": [5.47, 10.42, 3.51], "O36": [7.19, 9.56, 8.24], "O37": [9.99, 12.15, 1.37], "O38": [10.49, 0.82, -1.7], "O39": [3.96, 7.71, 1.37], "O40": [9.75, 2.8, 5.75], "O41": [4.13, 2.53, 5.24], "O42": [11.93, 7.79, 10.79], "O43": [4.77, 5.55, 8.98], "O44": [2.79, 2.76, 10.28], "O45": [1.93, 0.61, 9.08], "O46": [2.37, 6.08, 10.71], "O47": [7.7, 6.59, 9.14], "O48": [9.35, 10.58, 6.9], "O49": [2.84, 3.19, 7.82], "O50": [5.41, 2.15, 3.33], "O51": [1.75, 4.51, 5.46], "O52": [2.94, 11.13, 4.53], "O53": [3.98, 11.17, 11.95], "O54": [4.82, 10.13, 9.47], "O55": [0.87, 9.41, 3.04], "O56": [3.27, 6.6, 6.67], "O57": [9.48, 3.37, 2.92], "O58": [10.19, 8.12, 5.31], "O59": [9.85, 7.58, 2.89], "O60": [4.17, 11.39, 7.31], "O61": [8.54, 4.27, 8.42], "O62": [0.89, 2.18, 4.26], "O63": [4.3, 7.54, 10.4], "O64": [8.35, 1.92, 10.3], "O65": [7.4, 3.32, 4.95], "O66": [10.93, 4.8, 4.67], "O67": [11.14, 9.9, 11.85], "O68": [8.16, 10.55, 1.92], "O69": [0.44, 10.28, 5.51], "O70": [10.45, 5.92, 9.6], "O71": [6.74, 7.34, 5.71], "O72": [7.89, 1.93, 7.56], "O73": [4.99, 5.6, 4.65], "O74": [9.43, 8.01, 8.16], "O75": [6.58, 8.27, 10.51], "O76": [-0.81, 0.88, 2.57], "O77": [0.7, 6.99, 1.65], "O78": [1.66, 5.92, 8.36], "O79": [6.46, 0.56, 5.78], "O80": [6.72, 4.38, 10.44], "O81": [8.93, 10.21, 10.26], "O82": [5.55, 2.26, 8.82], "O83": [5.95, 6.1, 12.02], "O84": [4.77, 9.42, 5.85], "O85": [6.32, 7.53, 2.49], "O86": [0.52, 3.81, 9.87], "O87": [3.72, 3.36, 1.14], "O88": [3.06, 5.69, 2.24], "O89": [11.55, 9.89, 8.91], "O90": [4.96, 7.95, 7.81], "O91": [5.75, 4.5, 2.75], "O92": [1.84, 1.26, 1.68], "O93": [11.93, 7.75, 7.34], "O94": [2.58, 9.11, 11.28], "O95": [8.25, 1.01, 3.88], "O96": [8.87, 5.9, 6.17], "O97": [5.19, 1.59, 0.39], "O98": [5.5, 3.93, 6.63], "O99": [2.48, 8.59, 8.67], "O100": [11.13, 5.18, 7.26], "O101": [6.44, 10.24, 12.13], "O102": [7.82, 9.0, 4.05], "O103": [1.27, 6.96, 4.52], "O104": [7.43, 2.61, 1.48], "Ta105": [4.84, 9.69, 11.32]}}, "gap_in_hse06_ev": 4.23, "gap_in_r2scan_ev": 3.12, "levels": [{"charges": "+1/0", "above_valence_edge_in_hse06_ev": 1.01, "below_conduction_edge_in_hse06_ev": 3.23, "above_valence_edge_in_r2scan_ev": 0.31, "notes_on_hse06": ["Here the spin changes on the atoms beside the Ta, and hardly on the Ta itself."]}, {"charges": "0/−1", "above_valence_edge_in_hse06_ev": 3.92, "below_conduction_edge_in_hse06_ev": 0.32, "above_valence_edge_in_r2scan_ev": 3.06, "notes_on_hse06": ["Here a carrier lies mainly on the film's atoms beyond the defect's first neighbours at charge −1, in a trap that the film has anyway or that the defect made."]}, {"charges": "−1/−2", "above_valence_edge_in_hse06_ev": 3.84, "below_conduction_edge_in_hse06_ev": 0.39, "above_valence_edge_in_r2scan_ev": 3.18, "notes_on_hse06": ["Here a carrier lies mainly on the film's atoms beyond the defect's first neighbours at charge −1 and −2, in a trap that the film has anyway or that the defect made."]}, {"charges": "0/−2", "above_valence_edge_in_hse06_ev": 3.88, "below_conduction_edge_in_hse06_ev": 0.35, "above_valence_edge_in_r2scan_ev": 3.12, "notes_on_hse06": ["Here a carrier lies mainly on the film's atoms beyond the defect's first neighbours at charge −2, in a trap that the film has anyway or that the defect made."]}], "vertical_levels": [{"from_charge": "+1", "to_charge": "0", "above_valence_edge_in_hse06_ev": 2.57, "below_conduction_edge_in_hse06_ev": 1.66}], "states_in_hse06": [{"charge": "+1", "unpaired_electrons": 1, "carriers": "on or beside the defect", "lowest_of_the_charges_tried_at_fermi_levels": "below 1.01 eV", "formation_energy_in_r2scan_ev": -0.95, "correction_included_in_hse06_ev": 0.04, "bonds_of_the_added_Ta": "O at 1.89, O at 1.89, O at 1.96, O at 2.00, O at 2.13, O at 2.15, O at 2.18 Å", "atoms_with_most_spin": [{"atom": "O53", "spin": 0.83, "from_the_added_atom_angstrom": 2.0, "bonds": "Ta at 2.00, Nb at 2.11 Å"}], "other_minima": [{"uncorrected_energy_over_this_in_hse06_ev": -0.38, "unpaired_electrons": 1, "carriers": "some trapped elsewhere in the film"}], "unpaired_electrons_tried_in_either_method": [1], "starts": {"HSE06": 4, "r²SCAN": 9}, "largest_force_ev_per_angstrom": 0.02, "relaxed_positions_of_atoms_that_moved_over_0.15_angstrom": {"Nb11": [9.15, 4.15, 4.32], "O57": [9.51, 3.31, 2.77], "O71": [6.66, 7.38, 5.58], "O74": [9.51, 8.07, 8.31], "O94": [2.76, 9.21, 11.24], "O96": [8.8, 6.29, 6.37], "Ta105": [4.9, 9.47, 11.19]}}, {"charge": "0", "unpaired_electrons": 0, "lowest_of_the_charges_tried_at_fermi_levels": "above 1.01 eV and below 3.88 eV", "formation_energy_in_r2scan_ev": -0.64, "bonds_of_the_added_Ta": "O at 1.85, O at 1.89, O at 1.90, O at 1.96, O at 2.24, O at 2.32, O at 2.32 Å", "unpaired_electrons_tried_in_either_method": [0], "starts": {"HSE06": 2, "r²SCAN": 8}, "largest_force_ev_per_angstrom": 0.038, "relaxed_positions_of_atoms_that_moved_over_0.15_angstrom": {"Nb11": [9.17, 4.16, 4.33], "O74": [9.49, 8.06, 8.3], "O96": [8.8, 6.25, 6.35]}}, {"charge": "−1", "unpaired_electrons": 1, "carriers": "some trapped elsewhere in the film", "formation_energy_in_r2scan_ev": 2.42, "correction_included_in_hse06_ev": 0.03, "bonds_of_the_added_Ta": "O at 1.84, O at 1.90, O at 1.91, O at 1.96, O at 2.23, O at 2.29, O at 2.34 Å", "atoms_with_most_spin": [{"atom": "Nb3", "spin": 0.47, "from_the_added_atom_angstrom": 5.3, "bonds": "O at 1.93, O at 1.93, O at 1.99, O at 2.01, O at 2.04, O at 2.10 Å"}, {"atom": "Nb7", "spin": 0.12, "from_the_added_atom_angstrom": 3.7, "bonds": "O at 1.85, O at 1.90, O at 1.97, O at 2.02, O at 2.03, O at 2.22 Å"}], "unpaired_electrons_tried_in_either_method": [1], "starts": {"HSE06": 2, "r²SCAN": 8}, "largest_force_ev_per_angstrom": 0.028}, {"charge": "−2", "unpaired_electrons": 2, "carriers": "some trapped elsewhere in the film", "lowest_of_the_charges_tried_at_fermi_levels": "above 3.88 eV", "formation_energy_in_r2scan_ev": 5.6, "correction_included_in_hse06_ev": 0.12, "bonds_of_the_added_Ta": "O at 1.85, O at 1.91, O at 1.91, O at 1.95, O at 2.20, O at 2.30, O at 2.32 Å", "atoms_with_most_spin": [{"atom": "Nb25", "spin": 0.74, "from_the_added_atom_angstrom": 4.0, "bonds": "O at 1.95, O at 2.01, O at 2.04, O at 2.07, O at 2.14, O at 2.17, O at 2.51 Å"}, {"atom": "Nb3", "spin": 0.45, "from_the_added_atom_angstrom": 5.3, "bonds": "O at 1.92, O at 1.94, O at 2.00, O at 2.00, O at 2.05, O at 2.08 Å"}, {"atom": "Nb19", "spin": 0.13, "from_the_added_atom_angstrom": 6.0, "bonds": "O at 1.83, O at 1.87, O at 1.88, O at 2.05, O at 2.15, O at 2.17 Å"}, {"atom": "Nb7", "spin": 0.12, "from_the_added_atom_angstrom": 3.7, "bonds": "O at 1.79, O at 1.86, O at 1.99, O at 2.00, O at 2.06, O at 2.49 Å"}], "other_minima": [{"uncorrected_energy_over_this_in_hse06_ev": 0.17, "unpaired_electrons": 2}, {"uncorrected_energy_over_this_in_hse06_ev": 0.54, "unpaired_electrons": 0, "carriers": "some spread over the cell"}], "unpaired_electrons_tried_in_either_method": [0, 2], "starts": {"HSE06": 5, "r²SCAN": 11}, "largest_force_ev_per_angstrom": 0.029, "relaxed_positions_of_atoms_that_moved_over_0.15_angstrom": {"O56": [3.23, 6.69, 6.54], "O99": [2.52, 8.73, 8.55]}}], "notes_on_the_results": {"warnings": ["A later check found that this learned potential's quench tends to leave Nb₂O₅ too open. We haven't tested how that affects the defects."]}}